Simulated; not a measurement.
{"material": "amorphous SiO₂/largely crystalline HfO₂ with an oxide layer of Y", "family": "dipole layers between amorphous silica and largely crystalline hafnia", "design": {"dopant": "Y", "codopant": null, "share": 50}, "added_cations_1e14_per_cm2": {"Y": 7.26}, "method": "Learned potentials made this structure. NEP89 quenched the two films, and PET-MAD relaxed them, and then, with every mass set to 25 u, melted the middle of the stack at 5000 K, held it at 3200 K for 4.5 ps, cooled it to 1400 K in 9 ps and then to 100 K, and relaxed it. r²SCAN at 500 eV (PAW, Γ point, dipole correction) then relaxed it for up to 12 steps, towards 0.12 eV/Å. Atoms tagged 0 stayed where the potentials put them, and those tagged 2 moved as one body. The undoped stacks' and crystalline oxides' values were calculated beforehand in the DFT code, with the same PAW files. A threshold shift is the vacuum step of a blank, which is the same stack with a layer of HfO₂, less this stack's.", "check_against_measurements": "This method missed its check: for six elements, differences between mean shifts were 0.32 V off, where 0.25 was allowed and predicting no change gives 0.44. That supports a large change's direction, and not its size. The other quantities are unchecked. Measured with Y alone, in other stacks: −0.14 V for 0.1 nm of its oxide, and −0.22 V for 0.7 nm (Zheng et al., IEEE Transactions on Electron Devices, 2022).", "limits": "There is no silicon channel, gate metal or fixed charge, and the layer was put at the interface by hand. The potentials have no explicit long-range electrostatics. PET-MAD's energies favour large dipoles more than r²SCAN's do, so it probably exaggerates differences between layers. The slab's free faces can set its gap. The melt's height is fixed by an assumed volume for each oxide, which the added thickness mostly repeats.", "note": "This is one small glass. Its step scatters from glass to glass by 0.6 to 1.2 V, depending on the layer, so only the mean of many is a prediction. A state's shares are as the DFT code divides it among the atoms, and another division would give other shares.", "zero_of_the_shifts": "The blank only adds HfO₂ to HfO₂, which should shift nothing, yet its vacuum step lies 0.26 ± 0.05 V from that of the stack with no layer, for an unknown cause. So the zero of these shifts is unsure by about that much, and those from the blank were mostly more negative than the measured ones.", "threshold_shift_of_all_cells_V": {"mean": -0.468, "standard_error": 0.07, "cells": 128, "mean_from_the_stack_with_no_layer": -0.203}, "r2SCAN": {"vacuum_step_hafnia_less_silica_eV": -0.703, "slab_gap_eV": 4.285, "highest_filled_state_shares": {"O": 0.95, "Si": 0.0, "Hf": 0.05, "Y": 0.0}, "lowest_empty_state_shares": {"O": 0.52, "Si": 0.02, "Hf": 0.16, "Y": 0.29}, "threshold_shift_V": -0.304, "largest_force_left_eV_per_angstrom": 0.075, "dopants": {"Y": {"effective_coordination_number": 5.47, "oxygen_bond_angstrom": 2.272, "share_of_its_oxygens_on_Si": 0.33, "share_of_its_oxygens_on_Hf": 0.63}}, "Si_O_Si_bridges": 46, "oxygens_on_one_Si": 5, "O_O_bonds": 0}, "structure_from_the_learned_potentials": {"cell_angstrom": [10.5, 10.5, 29.0], "elements": "O Si O Si O O O O O O Si O Si O O O O Si O Si O O O Si O O Si O O O O Si Si Si O O Si O Si O O O O O O O Si Si Si O Si O Si Si O Si O O O O Si O Si Si O O O O O O Si O O Hf O O Hf Hf Hf Hf O Hf O O Hf O Hf Hf Hf Hf O Hf O O O Hf O O Hf Hf O O O O O O O O O O O Hf Hf O O O O O Hf O Hf Hf O Hf Hf O O O Hf O O O O O O O Hf O O O O O O O Y Y Y O O O Y Y O O O O Y O O Y O O O Y", "tags": "01110011101001001010010001100110000011100011000111010000011110111111101121121222211212222111122112211222212212121121222121121112222112111112121111111111111111111111", "positions_angstrom": [[3.092, 1.121, 7.5], [0.926, 7.054, 11.841], [5.281, 6.144, 9.717], [4.856, 9.386, 12.421], [2.183, 6.984, 5.709], [3.866, 6.94, 7.75], [1.64, 2.296, 9.447], [9.797, 8.634, 9.388], [2.009, 1.031, 11.817], [9.058, 6.115, 8.418], [1.974, 9.849, 11.181], [5.565, 9.463, 7.342], [1.804, 0.98, 8.466], [1.816, 8.158, 11.075], [3.583, 2.873, 5.686], [0.832, 9.074, 6.347], [9.508, 0.876, 9.589], [8.568, 6.41, 6.908], [2.043, 10.254, 9.548], [7.041, 9.083, 7.903], [3.903, 4.361, 7.983], [10.5, 6.433, 10.612], [1.005, 6.893, 8.021], [4.42, 4.039, 6.469], [9.868, 6.897, 6.018], [5.279, 9.71, 13.963], [6.878, 10.312, 10.48], [9.535, 0.22, 5.339], [8.294, 2.97, 7.969], [0.322, 2.907, 11.78], [5.308, 7.912, 11.885], [8.001, 0.454, 5.872], [0.483, 0.132, 6.074], [3.167, 1.306, 5.895], [6.786, 10.088, 5.134], [8.024, 4.979, 6.285], [2.978, 5.035, 11.496], [7.018, 5.958, 11.629], [9.186, 3.025, 11.97], [7.524, 7.674, 7.15], [7.779, 2.079, 5.693], [0.487, 0.898, 7.521], [6.83, 9.022, 9.483], [6.558, 4.727, 13.928], [7.997, 10.326, 7.401], [5.934, 3.531, 6.676], [3.774, 6.914, 6.105], [8.338, 2.025, 9.317], [1.714, 2.412, 11.055], [0.226, 7.368, 13.231], [7.532, 3.424, 6.617], [4.419, 5.472, 12.071], [3.947, 5.738, 8.856], [5.308, 9.598, 5.745], [4.627, 8.132, 5.393], [0.841, 7.464, 6.497], [4.285, 0.281, 5.327], [6.964, 1.187, 9.612], [5.657, 10.453, 11.484], [0.259, 9.993, 11.548], [9.616, 9.932, 10.392], [4.343, 5.45, 5.641], [10.246, 7.026, 9.134], [5.509, 6.42, 11.302], [8.494, 3.097, 10.525], [1.777, 5.687, 12.366], [2.869, 3.434, 11.539], [2.792, 5.568, 9.974], [8.246, 9.946, 11.293], [1.712, 0.873, 5.262], [7.671, 5.452, 13.007], [8.992, 4.506, 12.653], [3.709, 3.131, 21.859], [6.313, 8.405, 17.706], [2.315, 4.928, 20.18], [8.91, 8.378, 23.814], [1.017, 5.076, 18.352], [10.206, 3.126, 23.442], [2.295, 8.379, 22.341], [4.958, 3.127, 23.443], [6.43, 10.127, 22.052], [2.231, 3.278, 15.98], [7.639, 9.96, 18.24], [8.959, 6.626, 21.856], [8.931, 10.114, 19.745], [8.909, 1.38, 23.813], [10.206, 6.626, 23.441], [10.208, 10.126, 23.443], [7.543, 1.377, 22.338], [3.268, 6.436, 16.198], [2.338, 8.474, 20.193], [3.516, 3.274, 19.72], [10.424, 1.156, 19.802], [8.958, 10.126, 21.856], [3.66, 8.38, 23.817], [6.389, 4.502, 18.672], [10.48, 9.428, 18.644], [3.66, 4.884, 23.818], [2.294, 4.88, 22.342], [3.677, 6.898, 19.771], [5.144, 7.149, 16.447], [0.85, 4.877, 23.864], [3.66, 1.38, 23.816], [8.91, 4.879, 23.814], [1.181, 6.629, 22.053], [8.033, 2.968, 18.099], [8.96, 3.127, 21.855], [6.103, 8.376, 23.862], [10.238, 6.626, 18.21], [6.432, 3.126, 22.053], [2.668, 6.456, 18.085], [4.958, 10.126, 23.443], [9.185, 2.685, 16.252], [8.143, 8.27, 20.205], [6.102, 1.377, 23.864], [5.994, 4.44, 16.733], [1.181, 3.127, 22.054], [1.181, 10.129, 22.054], [7.544, 4.877, 22.338], [7.815, 1.367, 20.155], [2.293, 1.378, 22.342], [8.874, 6.431, 19.631], [2.639, 3.578, 17.918], [7.543, 8.378, 22.339], [1.682, 10.28, 19.413], [5.525, 10.09, 16.796], [0.507, 2.901, 14.912], [3.709, 10.128, 21.858], [4.957, 6.626, 23.442], [6.43, 6.627, 22.051], [3.71, 6.63, 21.858], [7.711, 4.764, 20.204], [8.354, 6.545, 13.962], [0.852, 8.377, 23.866], [2.262, 10.275, 17.557], [2.59, 1.492, 20.143], [9.36, 2.87, 19.701], [4.792, 5.154, 19.602], [10.19, 4.714, 19.869], [0.852, 1.376, 23.866], [1.312, 5.273, 16.165], [6.102, 4.876, 23.864], [7.336, 6.397, 18.18], [2.402, 8.081, 15.684], [6.512, 1.271, 18.041], [0.54, 9.352, 16.422], [7.244, 6.105, 15.825], [3.3, 9.63, 12.199], [3.561, 4.597, 15.194], [7.072, 1.839, 15.889], [0.274, 1.021, 13.602], [3.566, 10.128, 15.571], [1.537, 10.45, 14.872], [5.297, 2.724, 19.01], [0.034, 3.196, 17.714], [8.878, 4.515, 15.67], [10.43, 5.458, 14.327], [5.086, 8.104, 19.236], [8.772, 1.881, 13.0], [5.421, 3.284, 15.07], [7.636, 8.322, 16.073], [3.669, 1.926, 15.537], [9.45, 0.525, 15.575], [7.29, 10.208, 15.128]]}, "structure_after_r2SCAN": {"cell_angstrom": [10.5, 10.5, 29.0], "elements": "O Si O Si O O O O O O Si O Si O O O O Si O Si O O O Si O O Si O O O O Si Si Si O O Si O Si O O O O O O O Si Si Si O Si O Si Si O Si O O O O Si O Si Si O O O O O O Si O O Hf O O Hf Hf Hf Hf O Hf O O Hf O Hf Hf Hf Hf O Hf O O O Hf O O Hf Hf O O O O O O O O O O O Hf Hf O O O O O Hf O Hf Hf O Hf Hf O O O Hf O O O O O O O Hf O O O O O O O Y Y Y O O O Y Y O O O O Y O O Y O O O Y", "tags": "01110011101001001010010001100110000011100011000111010000011110111111101121121222211212222111122112211222212212121121222121121112222112111112121111111111111111111111", "positions_angstrom": [[3.092, 1.121, 7.5], [0.952, 7.084, 11.814], [5.306, 6.123, 9.654], [4.882, 9.368, 12.342], [2.183, 6.984, 5.709], [3.866, 6.94, 7.75], [1.669, 2.31, 9.419], [9.796, 8.632, 9.37], [2.075, 1.02, 11.756], [9.058, 6.115, 8.418], [2.002, 9.85, 11.147], [5.565, 9.463, 7.342], [1.804, 0.98, 8.466], [1.827, 8.169, 11.015], [3.583, 2.873, 5.686], [0.832, 9.074, 6.347], [9.516, 0.869, 9.567], [8.568, 6.41, 6.908], [2.059, 10.244, 9.514], [7.041, 9.083, 7.903], [3.903, 4.361, 7.983], [10.513, 6.439, 10.607], [1.005, 6.893, 8.021], [4.42, 4.039, 6.469], [9.868, 6.897, 6.018], [5.361, 9.671, 13.856], [6.887, 10.317, 10.448], [9.535, 0.22, 5.339], [8.294, 2.97, 7.969], [0.345, 2.861, 11.713], [5.349, 7.911, 11.788], [8.001, 0.454, 5.872], [0.483, 0.132, 6.074], [3.167, 1.306, 5.895], [6.786, 10.088, 5.134], [8.024, 4.979, 6.285], [3.005, 5.054, 11.487], [7.087, 5.979, 11.459], [9.224, 3.028, 11.915], [7.524, 7.674, 7.15], [7.779, 2.079, 5.693], [0.487, 0.898, 7.521], [6.848, 9.01, 9.477], [6.627, 4.694, 13.705], [7.997, 10.326, 7.401], [5.934, 3.531, 6.676], [3.774, 6.914, 6.105], [8.347, 2.015, 9.298], [1.756, 2.41, 11.026], [0.27, 7.429, 13.203], [7.532, 3.424, 6.617], [4.465, 5.486, 12.015], [3.947, 5.738, 8.856], [5.308, 9.598, 5.745], [4.627, 8.132, 5.393], [0.841, 7.464, 6.497], [4.285, 0.281, 5.327], [6.97, 1.187, 9.577], [5.626, 10.466, 11.395], [0.282, 10.004, 11.51], [9.625, 9.93, 10.37], [4.343, 5.45, 5.641], [10.247, 7.026, 9.131], [5.557, 6.418, 11.225], [8.495, 3.093, 10.49], [1.809, 5.721, 12.35], [2.885, 3.451, 11.532], [2.794, 5.582, 9.967], [8.252, 9.961, 11.273], [1.712, 0.873, 5.262], [7.742, 5.461, 12.832], [9.078, 4.536, 12.52], [3.735, 3.115, 21.585], [6.386, 8.375, 17.534], [2.326, 4.902, 19.91], [8.935, 8.362, 23.54], [1.046, 5.05, 18.112], [10.232, 3.11, 23.168], [2.321, 8.363, 22.067], [4.984, 3.111, 23.17], [6.456, 10.111, 21.778], [2.302, 3.241, 15.721], [7.727, 9.973, 17.93], [8.984, 6.61, 21.582], [8.964, 10.108, 19.477], [8.935, 1.364, 23.54], [10.232, 6.61, 23.168], [10.233, 10.11, 23.169], [7.569, 1.361, 22.064], [3.331, 6.405, 15.948], [2.364, 8.436, 19.934], [3.534, 3.255, 19.462], [10.437, 1.153, 19.547], [8.984, 10.11, 21.582], [3.686, 8.364, 23.543], [6.4, 4.47, 18.426], [10.526, 9.398, 18.422], [3.686, 4.868, 23.544], [2.32, 4.864, 22.068], [3.707, 6.875, 19.508], [5.178, 7.149, 16.246], [0.876, 4.861, 23.59], [3.686, 1.364, 23.542], [8.935, 4.862, 23.541], [1.207, 6.613, 21.779], [8.019, 2.964, 17.861], [8.986, 3.111, 21.582], [6.129, 8.36, 23.588], [10.273, 6.613, 17.933], [6.457, 3.11, 21.779], [2.712, 6.42, 17.822], [4.983, 10.11, 23.169], [9.18, 2.67, 16.046], [8.137, 8.258, 19.9], [6.128, 1.361, 23.591], [5.986, 4.415, 16.49], [1.206, 3.111, 21.781], [1.207, 10.113, 21.78], [7.57, 4.861, 22.064], [7.827, 1.346, 19.887], [2.319, 1.362, 22.068], [8.903, 6.413, 19.36], [2.645, 3.517, 17.658], [7.569, 8.362, 22.065], [1.713, 10.253, 19.197], [5.564, 10.051, 16.632], [0.524, 2.884, 14.736], [3.735, 10.112, 21.584], [4.983, 6.61, 23.168], [6.456, 6.61, 21.777], [3.735, 6.614, 21.584], [7.74, 4.742, 19.94], [8.381, 6.566, 13.787], [0.877, 8.361, 23.592], [2.341, 10.193, 17.369], [2.612, 1.474, 19.883], [9.372, 2.872, 19.446], [4.8, 5.124, 19.342], [10.21, 4.719, 19.619], [0.877, 1.36, 23.592], [1.375, 5.228, 15.942], [6.128, 4.86, 23.59], [7.358, 6.354, 17.938], [2.46, 8.044, 15.446], [6.511, 1.244, 17.83], [0.604, 9.263, 16.229], [7.229, 6.089, 15.612], [3.314, 9.591, 12.177], [3.617, 4.559, 14.936], [7.114, 1.819, 15.683], [0.273, 0.98, 13.517], [3.62, 10.092, 15.414], [1.586, 10.458, 14.751], [5.31, 2.701, 18.784], [0.014, 3.178, 17.52], [8.9, 4.512, 15.502], [10.459, 5.464, 14.229], [5.138, 8.074, 19.042], [8.772, 1.924, 12.965], [5.487, 3.222, 14.824], [7.679, 8.261, 15.894], [3.749, 1.891, 15.321], [9.492, 0.471, 15.398], [7.361, 10.171, 15.008]]}, "run_times": ["melt and quench of 2 cells with the learned potential PET-MAD, 64 runs (164 atoms): 2,638 to 8,267 s each on 4 vCPUs (AMD EPYC, Intel Xeon).", "r²SCAN relaxation, 128 runs (164 atoms): 107 to 719 s each on 16 vCPUs (AMD EPYC, Intel Xeon).", "HSE06 single point, 4 runs (164 atoms): 399 to 619 s each on 16 vCPUs (AMD EPYC, Intel Xeon)."]}